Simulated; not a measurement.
{"formula": "Co2Ni9Zn", "space_group": "P4/mmm", "property": "optical response and colour of a metal", "method": {"name": "r²SCAN", "program": "dft", "known_error": "In our tests on 21 metals, its reflectance near 633 nm missed the measured one by 4 percentage points in the median, but by 19 to 28 in copper, TiN and AuAl₂, and in an earlier test by 38 in VN."}, "notes": ["The spectrum is that of independent particles, without local fields or spin–orbit coupling. The free electrons' damping isn't calculated, but taken as 0.1 eV. The transitions between bands are smeared by 0.1 eV, and their lifetimes, which would smooth peaks and dips, are left out.", "A reflectance is a flat surface's at normal incidence, and the colour is that of its mirror reflection in daylight. They and ε are means over polarisations. The film is free-standing and has that mean ε, and the sunlight is AM1.5G. The sphere is far smaller than the wavelength, and a value for a range is a mean over photon energy.", "These are the figures of the magnetic order that is given, and can change much with that order. The plasma energy and colour can be far off if the moments are false.", "The lowest plasmon is taken as the first energy at which ε₁ rises through zero with an ε₂ under 2, or under 5 if that zero is sharp. The strongest peak of energy loss can lie far higher. Over 8 eV ε₁ often grazes zero, so the plasmon can be many eV wide, and another zero could have counted. Its energy hasn't been tested against measurement.", "The remaining notes are on the crystal's structure and ground state.", "r²SCAN puts the magnetic metals Cr, Fe and Co too low in energy beside many of their compounds, so one that has been made can seem unstable, most of all where that element is among its competing phases.", "r²SCAN can give a metal moments that are too large, or that the real one lacks, and can choose the wrong order."], "values": {"unscreened_plasma_energy_of_free_electrons_eV": 5.99, "least_unscreened_plasma_energy_over_polarisations_eV": 5.58, "polarisation_of_plasmon_and_onset": "none, as they are those of the mean ε", "lowest_plasmon_eV": 11.26, "interband_onset_eV": null, "reflectance_percent": {"450 nm": 66, "550 nm": 67, "633 nm": 68, "650 nm": 68}, "permittivity_at_633_nm": {"ε1": -12, "ε2": 23}, "interband_ε2": {"0.5 eV": 52, "0.75 eV": 55, "1 eV": 57, "1.25 eV": 38, "1.5 eV": 30, "2 eV": 23, "3 eV": 12, "5 eV": 4.5}, "plasmonic_quality_−ε1/ε2_at_633_nm": 0.53, "colour_CIELAB": {"L*": 86, "a*": 0, "b*": 1, "C*": 1}, "sunlight_absorbed_by_an_opaque_piece_percent": 28, "daylight_through_a_10_nm_film_percent": 18, "width_of_hyperbolic_range_eV": 0.0, "absorption_of_a_small_sphere_in_water_um2_per_um3": {"400 to 700 nm": 13, "700 to 1350 nm": 3.3}, "mean_interband_ε2_from_800_to_2500_nm": 46}, "structure": {"cell": {"a": 3.488, "c": 10.589}, "sites": [["Co", "2g", 0, 0, 0.3319], ["Ni", "1c", 0.5, 0.5, 0], ["Ni", "2e", 0, 0.5, 0.5], ["Ni", "2h", 0.5, 0.5, 0.3355], ["Ni", "4i", 0, 0.5, 0.1708], ["Zn", "1a", 0, 0, 0]], "relaxed_in": "r²SCAN", "starting_structure": "a calculated one from the Alexandria database"}, "ground_state": {"method": "r²SCAN", "program": "dft", "energy_above_hull_meV_per_atom": 12, "magnetic_order": "ferromagnetic"}, "notes_on_the_results": {"notes": ["The free electrons' plasma energy is 5.99 eV (6.2 across c and 5.6 along c). The mean ε₁ first rises through zero at 5.71 eV, but with an ε₂ of 5.5 that is too damped to count as a plasmon. The lowest zero that is sharp, or has little loss, is the plasmon at 11.26 eV.", "Up to 8 eV, the mean ε₂ of the transitions between bands has a local peak of 7.0 at 6.2 eV. It is already over 1 at 0.3 eV, the lowest energy that is looked at, so no onset is given. A clear window, in which it stays under 1 just above the plasmon, is looked for only where the plasmon lies under 5 eV.", "At 633 nm, depending on the polarisation, it reflects 66% across c and 70% along c, a contrast of 3 points by the unrounded values.", "Between 0.5 and 5 eV, a small sphere of it in water absorbs with its most prominent peak at 4.76 eV, where its cross-section for each volume is 104 μm² per μm³ and ε is −2.3 + 4.4i for the polarisation that absorbs most. The sphere's plasmon needs ε₁ near −3.5 and a small ε₂.", "From 5.52 eV to 5.74 eV, ε₁ is negative for one polarisation and positive for another, and that is the widest of several such stretches. But to count as hyperbolic it has to be larger in size than ε₂ in both, and no such range is 0.05 eV wide. Within that stretch it comes nearest at 5.60 eV, where ε is 0.08 + 5.4i across c and −0.21 + 5.2i along c."]}, "run_times": {"this_property": ["r²SCAN single point with independent-particle optics (12 atoms, 726 k-points, 363-point k-mesh for the optics, 211 bands, k·p interpolation between the k-points, spin-polarised): 2.0 min on 16 vCPUs (AMD EPYC)."]}}